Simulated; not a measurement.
{"formula": "FrSb2", "space_group": "C2/m", "property": "refractive index and optical absorption", "method": {"name": "r²SCAN+rVV10 by independent particles, moved to HSE06's gap, without excitons, local fields, phonons or spin–orbit coupling", "program": "dft", "known_error": "In our tests on 54 crystals with direct gaps over 1.2 eV, it missed the refractive index measured below the gap by 3% on average, while Abbe numbers were about a quarter too high, and absorption near the edge was often only half the measured."}, "notes": ["If p, d or f levels of Sb form a band edge, spin–orbit coupling mixes them, which can brighten a weak or forbidden transition, though not one that parity forbids, and can shrink the spread between polarisations.", "Coordinates of k are in the reciprocal axes of the conventional cell.", "The remaining notes are on the crystal's structure and ground state.", "Nearly all the compounds of Fr from which the hull is built are copies of like elements' compounds, so a missing competing phase is likelier than usual.", "Without spin–orbit coupling, a narrow gap in r²SCAN+rVV10 of a compound of Sb, Te, Hg or Tl can be too wide as well as too narrow."], "caution": "Some of these results are doubtful; see the notes after them.", "values": {"refractive_index_at_long_wavelengths": 2.93, "electronic_permittivity": 8.61, "refractive_index_at_589_nm": 3.87, "refractive_index_at_589_nm_by_polarisation": {"at 22° from a": 3.03, "at 38° from c": 3.8, "along b": 4.63}, "birefringence_at_long_wavelengths": 0.554, "birefringence_at_589_nm": 1.602, "abbe_number": null, "onset_of_direct_absorption_at_1_per_μm_eV": 1.4, "onset_above_band_gap_eV": 0.43, "onset_of_direct_absorption_at_10_per_μm_eV": 1.93, "direct_absorption_at_589_nm_per_μm": 16, "efficiency_of_an_ideal_solar_cell_0.5_μm_thick_by_direct_absorption_percent": 20.1}, "structure": {"cell": {"a": 14.881, "b": 4.197, "c": 8.876, "beta": 105.97}, "sites": [["Fr", "4i", 0.1656, 0, 0.2016], ["Sb", "4i", 0.0909, 0, 0.609], ["Sb", "4i", 0.4357, 0, 0.1927]], "relaxed_in": "r²SCAN+rVV10", "starting_structure": "a guess, made by putting other elements into another crystal's structure, with its cell estimated from like compounds, by learned potentials and a fit to DFT's volumes"}, "ground_state": {"method": "r²SCAN+rVV10", "program": "dft", "energy_above_hull_meV_per_atom": 0, "magnetic_order": "none"}, "notes_on_the_results": {"notes": ["Every transition is moved up by 0.31 eV, which makes the least direct gap 1.26 eV, as in HSE06. The band gap in HSE06 is 0.97 eV, and without phonons nothing is absorbed between the two.", "The transition across r²SCAN+rVV10's least direct gap, at the zone-boundary point k = (1, 0, 0), is forbidden or nearly so: its Kane energy 2|p|²/m is under 0.01 eV. The first transition at that point whose mean Kane energy is 1 eV or more lies 1.83 eV higher.", "Some polarisation reaches 1 per μm at 1.37 eV, and at 1.58 eV all of them do, a spread of 0.21 eV. The first polarisation lies along c and the last perpendicular to the bc plane, 86° apart.", "Up to 8 eV, the mean ε₂, smoothed by 0.1 eV, has peaks of 8.8 at 2.6 eV and 11 at 3.8 eV.", "Light of 589 nm lies above the direct gap, so the index there is the real part of a complex one, which we haven't tested and which can change fast with the wavelength. The mean index doesn't rise from 656 nm to 486, where it is 3.64 and 3.52, so it has no Abbe number.", "Sunlight (AM1.5G) offers 49.9 mA/cm² above the band gap of 0.97 eV, of which a film 500 nm thick on a mirror, with no reflection at its front, absorbs 32.7 by direct transitions. With only the radiative loss of a perfect absorber with that gap, a film's efficiency would be 20.1%.", "Spin–orbit coupling, which is left out, narrows the least direct gap by 0.05 eV, and may move the onsets by as much.", "The onsets share the error of HSE06's gap. In our tests on 27 semiconductors to which it gave under 1 eV, HSE06 missed the measured gap by 0.2 eV on average."]}, "run_times": {"this_property": ["HSE06 single point with band energies (6 atoms, 60 k-points, bands at 6 k-points): 25 s on 16 vCPUs (Intel Xeon).", "r²SCAN+rVV10 single point with independent-particle optics, 2 runs (6 atoms, 144 k-points): 54 s (1 k-point for the optics, 12 empty bands) and 23 min (45 empty bands, k·p interpolation between the k-points) on 4 vCPUs (Intel Xeon).", "Together these used 1.7 vCPU-hours."]}}